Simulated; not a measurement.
{"layers_of": "Al", "formula": "Al", "series": "Only the coverage changes.", "face": "Al₃Sc(111)", "about": "Part of a network of reactions for the thermal atomic layer deposition of Al3Sc on itself. The slab was cut from the crystal at rev-vdW-DF2's lattice (a = 4.094 Å), and is 7.3 Å thick, with its lowest 50% of atoms held and Al and Sc outermost. In rev-vdW-DF2 it had the lowest surface energy of 9 endings of 5 low-index faces that aren't polar, each in its smallest cell, at chemical potentials midway between those of the film's equilibria with its two neighbouring solids. In rev-vdW-DF2's tests of this slab with Cl, CO and an adatom, a finer k-mesh than the energies' moved an energy of adsorption by up to 0.03 eV (2.3%), a wider cell (where the site was the same) by 0.04 eV (2.8%), and more held layers by 0.11 eV (7.6%), where the percentages are of those energies' mean size.", "method": "Plane-wave PAW DFT in our DFT code. rev-vdW-DF2 made the structures and vibrations, from starts that learned potentials proposed, and r²SCAN+rVV10, optB88-vdW and RPBE are single points on those structures. optB88-vdW is close kin to rev-vdW-DF2, so their agreement shows little. RPBE has no dispersion, so it binds large fragments too weakly, to the slab and to each other. A star marks what is adsorbed. Energies are electronic, with no zero-point energy unless they say so. PET-MAD ran with D3 dispersion. The slab is Al48Sc16, with its lowest 32 atoms held, in a cell of 1.16 nm² by 25 Å, with a dipole correction. Its k-mesh is 2×2 shifted for structures and 3×3 shifted for energies, which are extrapolated from a Gaussian smearing of 0.2 eV. Each energy had a search for lower electronic states. rev-vdW-DF2's also tested for a magnet, and the other methods have spin only where it found one. Each layer is the lowest that was found with every copy whole and touching the slab, and with no atom of the slab over about 1.8 Å from its site. It has to repeat with the cell, so an order that doesn't fit is missed. Copies may not come within bonding distance, of about 1.25 single bonds, except by metal, Si or B atoms, or as bare P. Nothing here tests a layer against breaking up, or against a compound of the film.", "known_errors": ["Against 9 binding energies of H, O and small molecules on Ru, Rh and Ir, derived from measurements, the mean absolute error was 0.33 eV (29% of the mean size) in rev-vdW-DF2, 0.49 (43%) in r²SCAN+rVV10, 0.33 (29%) in optB88-vdW and 0.29 (25%) in RPBE. In rev-vdW-DF2, all of them were too strong. RPBE's error is mostly that of NH₃ and two alkanes, which it binds too weakly or not at all. In rev-vdW-DF2, 7 differences between them of over 0.2 eV (0.61 on average) were 25% off, and 100% had the right sign. So rev-vdW-DF2 missed our pass mark (0.2 eV and 25%, with differences under 50% off and 85% right in sign). Trends between faces are barely tested. No measured case had a halogen, a precursor or a large ligand, or was on Mo or a compound.", "Against the 7 densest layers seen in vacuum on Ru and Rh, the mean absolute error was 0.10 of a layer (17% of the mean size) in rev-vdW-DF2, 0.14 (23%) in r²SCAN+rVV10, 0.10 (17%) in optB88-vdW and 0.08 (14%) in RPBE. Ours end where one more molecule binds by under 30 kT, partly at assumed temperatures, and Cl's and Br's were 56% and 31% too dense in rev-vdW-DF2, though slow sticking may limit the measured ones. Against 2 measured falls of binding with coverage on Ru, the mean absolute error was 0.18 eV (41% of the mean size) in rev-vdW-DF2, 0.15 (34%) in r²SCAN+rVV10, 0.18 (40%) in optB88-vdW and 0.07 (16%) in RPBE. So rev-vdW-DF2 met our pass mark (20% in the layers, and 0.2 eV and 50% in the falls). No measured case was of a large ligand, or on Mo or a compound.", "For 42 random fragments and faces, a search twice as long from another seed differed by 0.010 eV a copy on average over 216 counts (4% of their mean change with coverage), and 0.24 at worst, where no atom of the slab had moved by over 0.8 Å. Where one had, it was 0.037 eV a copy on average over 69 counts (11% of their mean change with coverage), and 0.23 at worst.", "In 54 random cases with no spin in the narrower cells, VASP's r²SCAN+rVV10 gave the changes in a copy's mean energy with coverage within 0.011 eV of this program's on average (2.4% of their mean size), and 0.05 eV at worst."], "search": "At each count the learned potential PET-MAD began 64 to 112 relaxations, of ordered and random arrangements and of changes to the lowest. Another learned potential also ranked the lowest, with short anneals. DFT relaxed up to 4 of each count, and a lower one may exist.", "reaction": "Al(solid) → Al*", "how_to_read": "A further copy's energy is the mean for those added since the row before. Structures have z from the clean slab's highest atom. Only the last listed copy vibrates, with everything else still, and it needn't be a typical one.", "clean_face_in_rev-vdW-DF2": {"sides_Å": [[11.58, 0.0], [-5.79, 10.03]], "repeats_of_its_smallest_cell": 4, "work_function_eV": 4.43, "highest_atoms_Å": "Sc 0.00 0.00 -0.20; Sc -2.90 5.02 -0.20; Sc 5.79 0.00 -0.20; Sc 2.89 5.02 -0.20; Al -2.90 10.00 -0.02; Al -0.01 4.99 -0.02; Al 2.89 10.00 -0.02; Al 5.78 4.99 -0.02; Al 1.43 2.52 0.00; Al -1.46 7.53 0.00; Al 7.22 2.52 0.00; Al 4.33 7.53 0.00; Al -1.43 2.53 -0.02; Al -4.32 7.54 -0.02; Al 4.36 2.53 -0.02; Al 1.47 7.54 -0.02"}, "layers": [{"copies": 1, "per_nm²": 0.9, "each_further_copy_eV": {"rev-vdW-DF2": 0.05, "r²SCAN+rVV10": 0.04, "optB88-vdW": -0.02, "RPBE": 0.1, "range": "0.12 eV, of values near zero (0.07 eV without RPBE)", "signs": "too near zero to tell"}, "in_rev-vdW-DF2": {"copies_by_their_bonds": {"Al to 3 Al": 1}, "bonds_to_the_slab_Å": {"Al–Al": "2.60 to 2.61"}, "mean_bader_charge_e": 0.05, "work_function_eV": 4.37, "largest_move_of_a_slab_atom_Å": 0.25, "the_last_copy's_wavenumbers_cm-1": "177 180 213", "structure_Å": "Al 0.02 6.68 1.64"}}, {"copies": 4, "per_nm²": 3.4, "each_further_copy_eV": {"rev-vdW-DF2": 0.22, "r²SCAN+rVV10": 0.28, "optB88-vdW": 0.17, "RPBE": 0.24, "range": "0.11 eV, 48% of their mean size (0.11 eV without RPBE)", "signs": "agree"}, "mean_of_all_copies_eV": {"rev-vdW-DF2": 0.18, "r²SCAN+rVV10": 0.22, "optB88-vdW": 0.13, "RPBE": 0.2}, "in_rev-vdW-DF2": {"copies_by_their_bonds": {"Al to 3 Al": 4}, "bonds_to_the_slab_Å": {"Al–Al": "2.61 to 2.78"}, "to_the_nearest_other_copy_Å": "2.89 to 2.93", "contacts_of_bonding_length_between_copies": {"Al–Al": 3}, "mean_bader_charge_e": 0.05, "work_function_eV": 4.3, "largest_move_of_a_slab_atom_Å": 0.38, "the_last_copy's_wavenumbers_cm-1": "127 160 207", "structure_Å": "Al 5.80 3.34 1.91; Al 3.26 1.88 1.87; Al 8.30 1.90 1.89; Al 5.79 6.27 1.87"}}, {"copies": 6, "per_nm²": 5.2, "each_further_copy_eV": {"rev-vdW-DF2": -0.2, "r²SCAN+rVV10": -0.05, "optB88-vdW": -0.29, "RPBE": -0.03, "range": "0.26 eV, 182% of their mean size (0.24 eV without RPBE)", "signs": "too near zero to tell"}, "mean_of_all_copies_eV": {"rev-vdW-DF2": 0.05, "r²SCAN+rVV10": 0.13, "optB88-vdW": -0.01, "RPBE": 0.13}, "in_rev-vdW-DF2": {"copies_by_their_bonds": {"Al to 2 Al and 1 Sc": 6}, "bonds_to_the_slab_Å": {"Al–Al": "2.73 to 2.78", "Al–Sc": "2.84"}, "to_the_nearest_other_copy_Å": "2.58 to 2.59", "contacts_of_bonding_length_between_copies": {"Al–Al": 6}, "mean_bader_charge_e": -0.06, "work_function_eV": 4.26, "largest_move_of_a_slab_atom_Å": 0.25, "the_last_copy's_wavenumbers_cm-1": "170 215 267", "structure_Å": "Al -3.15 6.72 2.07; Al -4.44 8.96 2.07; Al 3.14 6.73 2.07; Al 7.08 4.38 2.07; Al 4.49 4.38 2.07; Al 4.43 8.96 2.07"}}, {"copies": 8, "per_nm²": 6.9, "each_further_copy_eV": {"rev-vdW-DF2": -0.12, "r²SCAN+rVV10": -0.12, "optB88-vdW": -0.14, "RPBE": -0.07, "range": "0.07 eV, 62% of their mean size (0.02 eV without RPBE)", "signs": "agree"}, "mean_of_all_copies_eV": {"rev-vdW-DF2": 0.01, "r²SCAN+rVV10": 0.07, "optB88-vdW": -0.04, "RPBE": 0.08}, "in_rev-vdW-DF2": {"copies_by_their_bonds": {"Al to 2 Al and 1 Sc": 8}, "bonds_to_the_slab_Å": {"Al–Al": "2.69 to 2.87", "Al–Sc": "2.84 to 2.90"}, "to_the_nearest_other_copy_Å": "2.59 to 2.70", "contacts_of_bonding_length_between_copies": {"Al–Al": 11}, "mean_bader_charge_e": -0.08, "work_function_eV": 4.18, "largest_move_of_a_slab_atom_Å": 0.24, "the_last_copy's_wavenumbers_cm-1": "172 199 272", "structure_Å": "Al 7.08 4.59 2.10; Al 4.40 8.99 2.08; Al 1.38 9.00 2.10; Al 4.49 4.61 2.10; Al 2.89 6.77 2.08; Al -4.44 8.98 2.08; Al 4.41 -1.05 2.11; Al 8.66 6.77 2.08"}}, {"copies": 10, "per_nm²": 8.6, "each_further_copy_eV": {"rev-vdW-DF2": -0.19, "r²SCAN+rVV10": -0.24, "optB88-vdW": -0.14, "RPBE": -0.25, "range": "0.11 eV, 54% of their mean size (0.10 eV without RPBE)", "signs": "agree"}, "mean_of_all_copies_eV": {"rev-vdW-DF2": -0.03, "r²SCAN+rVV10": 0.01, "optB88-vdW": -0.06, "RPBE": 0.01}, "in_rev-vdW-DF2": {"copies_by_their_bonds": {"Al to 2 Al and 1 Sc": 9, "Al to 3 Al": 1}, "bonds_to_the_slab_Å": {"Al–Al": "2.76 to 3.01", "Al–Sc": "2.90 to 2.94"}, "to_the_nearest_other_copy_Å": "2.74 to 2.88", "contacts_of_bonding_length_between_copies": {"Al–Al": 21}, "mean_bader_charge_e": -0.1, "work_function_eV": 4.12, "largest_move_of_a_slab_atom_Å": 0.16, "the_last_copy_is_bonded": "Al to 2 Al and 1 Sc", "the_last_copy's_wavenumbers_cm-1": "188 196 226", "structure_Å": "Al 7.16 4.29 2.13; Al 5.80 1.78 2.18; Al 4.40 9.07 2.13; Al 1.52 9.15 2.17; Al 4.41 4.29 2.14; Al 3.03 6.70 2.13; Al 5.78 6.69 2.37; Al -4.41 9.07 2.14; Al 4.26 -0.90 2.18; Al 8.55 6.69 2.13"}}, {"copies": 12, "per_nm²": 10.3, "each_further_copy_eV": {"rev-vdW-DF2": 0.01, "r²SCAN+rVV10": 0.02, "optB88-vdW": 0.02, "RPBE": -0.01, "range": "0.03 eV, of values near zero (0.01 eV without RPBE)", "signs": "too near zero to tell"}, "mean_of_all_copies_eV": {"rev-vdW-DF2": -0.03, "r²SCAN+rVV10": 0.01, "optB88-vdW": -0.05, "RPBE": 0.01}, "in_rev-vdW-DF2": {"copies_by_their_bonds": {"Al to 2 Al and 1 Sc": 9, "Al to 3 Al": 3}, "bonds_to_the_slab_Å": {"Al–Al": "2.78 to 2.96", "Al–Sc": "2.91 to 3.00"}, "to_the_nearest_other_copy_Å": "2.74 to 2.79", "contacts_of_bonding_length_between_copies": {"Al–Al": 27}, "mean_bader_charge_e": -0.08, "work_function_eV": 4.22, "largest_move_of_a_slab_atom_Å": 0.17, "the_last_copy_is_bonded": "Al to 2 Al and 1 Sc", "the_last_copy's_wavenumbers_cm-1": "174 194 240", "structure_Å": "Al 9.89 0.98 2.28; Al 8.54 3.36 2.17; Al 4.37 0.98 2.18; Al 5.75 3.37 2.25; Al 3.12 8.45 2.20; Al 2.93 3.36 2.19; Al 7.13 5.75 2.18; Al 5.91 8.23 2.29; Al 4.34 5.81 2.19; Al 1.62 0.80 2.29; Al 0.03 3.10 2.20; Al 7.15 0.95 2.17"}}, {"copies": 14, "per_nm²": 12.1, "each_further_copy_eV": {"rev-vdW-DF2": -0.13, "r²SCAN+rVV10": -0.07, "optB88-vdW": -0.12, "RPBE": -0.14, "range": "0.07 eV, 61% of their mean size (0.06 eV without RPBE)", "signs": "agree"}, "mean_of_all_copies_eV": {"rev-vdW-DF2": -0.04, "r²SCAN+rVV10": 0.0, "optB88-vdW": -0.06, "RPBE": -0.01}, "in_rev-vdW-DF2": {"copies_by_their_bonds": {"Al to 2 Al and 1 Sc": 11, "Al to 3 Al": 2, "Al to 2 Al": 1}, "bonds_to_the_slab_Å": {"Al–Al": "2.74 to 3.06", "Al–Sc": "2.94 to 3.05"}, "to_the_nearest_other_copy_Å": "2.73 to 2.81", "contacts_of_bonding_length_between_copies": {"Al–Al": 37}, "mean_bader_charge_e": -0.07, "work_function_eV": 4.29, "largest_move_of_a_slab_atom_Å": 0.14, "the_last_copy_is_bonded": "Al to 3 Al", "the_last_copy's_wavenumbers_cm-1": "136 142 189", "structure_Å": "Al 3.01 8.27 2.41; Al 7.29 0.75 2.25; Al 0.16 8.29 2.24; Al -0.22 3.51 2.46; Al 5.76 8.30 2.23; Al 7.18 5.88 2.25; Al 1.49 5.82 2.26; Al 4.34 5.82 2.24; Al -1.46 6.00 2.33; Al 2.93 3.32 2.26; Al 1.25 1.17 2.22; Al 8.55 3.28 2.33; Al 10.06 0.83 2.28; Al 5.76 3.35 2.32"}}, {"copies": 16, "per_nm²": 13.8, "each_further_copy_eV": {"rev-vdW-DF2": -0.37, "r²SCAN+rVV10": -0.45, "optB88-vdW": -0.31, "RPBE": -0.44, "range": "0.14 eV, 36% of their mean size (0.14 eV without RPBE)", "signs": "agree"}, "mean_of_all_copies_eV": {"rev-vdW-DF2": -0.08, "r²SCAN+rVV10": -0.06, "optB88-vdW": -0.09, "RPBE": -0.07}, "in_rev-vdW-DF2": {"copies_by_their_bonds": {"Al to 2 Al and 1 Sc": 12, "Al to 3 Al": 4}, "bonds_to_the_slab_Å": {"Al–Al": "2.86 to 3.03", "Al–Sc": "3.01"}, "to_the_nearest_other_copy_Å": "2.83 to 2.86", "contacts_of_bonding_length_between_copies": {"Al–Al": 48}, "mean_bader_charge_e": -0.06, "work_function_eV": 4.29, "largest_move_of_a_slab_atom_Å": 0.07, "the_last_copy_is_bonded": "Al to 2 Al and 1 Sc", "the_last_copy's_wavenumbers_cm-1": "164 171 186", "structure_Å": "Al 2.93 8.34 2.44; Al 4.32 0.85 2.30; Al -0.01 8.32 2.28; Al 0.03 3.33 2.44; Al 5.78 8.32 2.28; Al 7.21 5.86 2.29; Al 1.42 5.86 2.30; Al 4.37 5.87 2.28; Al -1.42 5.87 2.28; Al -2.86 8.34 2.44; Al 2.89 3.31 2.28; Al 1.47 0.86 2.28; Al 8.68 3.31 2.28; Al 10.11 0.85 2.29; Al 5.82 3.32 2.44; Al 7.26 0.86 2.28"}}, {"copies": 18, "per_nm²": 15.5, "each_further_copy_eV": {"rev-vdW-DF2": 0.64, "r²SCAN+rVV10": 0.65, "optB88-vdW": 0.49, "RPBE": 0.82, "range": "0.33 eV, 51% of their mean size (0.16 eV without RPBE)", "signs": "agree"}, "mean_of_all_copies_eV": {"rev-vdW-DF2": 0.0, "r²SCAN+rVV10": 0.02, "optB88-vdW": -0.03, "RPBE": 0.03}, "in_rev-vdW-DF2": {"copies_by_their_bonds": {"Al to 2 Al and 1 Sc": 6, "Al to 1 Al and 1 Sc": 5, "Al to 1 Al": 4, "Al to 3 Al": 2, "Al to 1 Sc": 1}, "bonds_to_the_slab_Å": {"Al–Al": "2.68 to 3.10", "Al–Sc": "2.93 to 3.42"}, "to_the_nearest_other_copy_Å": "2.54 to 2.68", "contacts_of_bonding_length_between_copies": {"Al–Al": 51}, "work_function_eV": 4.21, "largest_move_of_a_slab_atom_Å": 0.22, "the_last_copy_is_bonded": "Al to 2 Al and 1 Sc", "the_last_copy's_wavenumbers_cm-1": "154 197 304", "structure_Å": "Al 4.71 5.13 2.28; Al 4.47 2.49 2.88; Al -1.96 7.14 2.58; Al -0.20 3.06 2.12; Al 2.94 9.39 2.80; Al 5.07 7.85 2.45; Al 2.30 4.02 2.49; Al -1.65 9.92 2.26; Al -4.11 8.86 2.37; Al 0.45 8.33 2.18; Al 2.59 6.74 2.18; Al 11.19 0.40 3.26; Al 1.91 1.43 2.45; Al 0.17 5.64 2.81; Al 7.20 6.17 2.33; Al 6.63 0.99 2.33; Al 9.11 1.93 2.22; Al 7.03 3.61 2.27"}}, {"copies": 19, "per_nm²": 16.4, "each_further_copy_eV": {"rev-vdW-DF2": -0.28, "r²SCAN+rVV10": -0.35, "optB88-vdW": -0.26, "RPBE": -0.28, "range": "0.09 eV, 31% of their mean size (0.09 eV without RPBE)", "signs": "agree"}, "mean_of_all_copies_eV": {"rev-vdW-DF2": -0.02, "r²SCAN+rVV10": 0.0, "optB88-vdW": -0.04, "RPBE": 0.02}, "in_rev-vdW-DF2": {"copies_by_their_bonds": {"Al to 2 Al and 1 Sc": 5, "Al to 1 Al": 5, "Al to 1 Al and 1 Sc": 4, "Al to 1 Sc": 2, "Al to 3 Al": 2, "Al to 2 Al": 1}, "bonds_to_the_slab_Å": {"Al–Al": "2.69 to 3.13", "Al–Sc": "2.89 to 3.32"}, "to_the_nearest_other_copy_Å": "2.54 to 2.68", "contacts_of_bonding_length_between_copies": {"Al–Al": 57}, "work_function_eV": 4.2, "largest_move_of_a_slab_atom_Å": 0.19, "the_last_copy_is_bonded": "Al to 1 Al", "the_last_copy's_wavenumbers_cm-1": "114 258 270", "structure_Å": "Al -0.04 0.66 3.18; Al 4.24 3.86 2.18; Al 4.55 1.22 2.21; Al 9.17 1.81 2.36; Al 3.92 6.49 2.33; Al -0.70 5.93 2.46; Al 6.07 8.11 2.28; Al 6.73 2.81 2.74; Al -0.89 8.60 2.32; Al 1.51 7.57 2.92; Al -3.05 7.00 2.24; Al 3.73 9.18 2.30; Al 6.43 5.45 2.53; Al 7.08 0.20 2.30; Al 8.84 4.44 3.22; Al 1.74 4.91 2.41; Al 2.07 2.27 2.69; Al -0.34 3.27 2.13; Al -3.39 9.67 2.67"}}], "denser_layers": "With 20 copies PET-MAD's relaxations left no such layer: a copy rose out of contact with the slab (60 starts); one of the slab's atoms left its site (4 starts). DFT didn't try that count. So the last row is where the search ended, and a real layer may saturate before or after it.", "unevenness": "In rev-vdW-DF2 these counts lie above patches of a thinner and a denser layer: 4 (1.04 eV a cell), 6 (0.79 eV a cell), 8 (0.72 eV a cell), 10 (0.50 eV a cell), 12 (0.68 eV a cell), 14 (0.58 eV a cell), 18 (0.62 eV a cell). Either the copies gather into islands, or the cell or the search missed a lower arrangement.", "lower_structures": ["In rev-vdW-DF2, with 18 in the cell, a start in which a copy rose out of contact with the slab ended 0.40 eV a cell lower, so that layer is at best metastable."], "whether_the_methods_agree_on_further_copies": {"margin_eV": 0.05, "on_each_member's_sign": {"agree": 7, "disagree": 0, "too_close_to_tell": 3}, "on_each_pair's_order": {"agree": 33, "disagree": 4, "too_close_to_tell": 8}}, "run_times": ["a search for a fragment's layers with the learned potential PET-MAD (84 atoms): 1,716 s on 16 vCPUs (AMD EPYC).", "anneals by molecular dynamics, and relaxations with a learned potential, and not DFT, 10 runs (65 to 83 atoms): 22 to 117 s each on one shared H100.", "relaxations with a learned potential, and not DFT, 10 runs (65 to 83 atoms): 1 to 2 s each on one shared H100.", "rev-vdW-DF2 relaxation of a slab in our DFT code, 39 runs (64 to 83 atoms): 17 to 161 s each on 16 vCPUs (AMD EPYC).", "rev-vdW-DF2 single point on a slab in our DFT code, with a search for lower electronic states, 12 runs (64 to 83 atoms): 14 to 259 s each on 16 vCPUs (AMD EPYC).", "r²SCAN+rVV10 single point on a slab in our DFT code, with a search for lower electronic states, 11 runs (64 to 83 atoms): 59 to 121 s each on 16 vCPUs (AMD EPYC).", "optB88-vdW single point on a slab in our DFT code, with a search for lower electronic states, 11 runs (64 to 83 atoms): 23 to 46 s each on 16 vCPUs (AMD EPYC).", "RPBE single point on a slab in our DFT code, with a search for lower electronic states, 11 runs (64 to 83 atoms): 12 to 35 s each on 16 vCPUs (AMD EPYC).", "rev-vdW-DF2 force constants of an adsorbate by finite differences in our DFT code, 10 runs (65 to 83 atoms): 58 to 104 s each on 16 vCPUs (AMD EPYC)."]}